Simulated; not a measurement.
{"formula": "Sc3ZnIn2", "space_group": "P4/mmm", "property": "magnetic ground state among collinear orders", "method": {"name": "r²SCAN", "program": "dft", "known_error": "On metals with no moment on V to Ni or in an f shell in our tests, it told rightly whether a magnet has a net moment or is an antiferromagnet in 4 of 7, gave moments to 7 of 18 that have no magnetic order, and made weak magnets' moments several times too large. Its competing phases and elements may have used any of our builds. Put on one zero, their energies agreed within 0.13 meV per atom in nine of ten, but about one magnetic run in fifty ended in another state."}, "notes": ["The moments are spins alone, and a site's is that within a sphere whose radius is about 0.4 of its atom's shortest bond.", "A label such as Sc1 counts that element's sites, in the structure's order.", "r²SCAN can give a metal moments that are too large, or that the real one lacks, and can choose the wrong order."], "caution": "Some of these results are doubtful; see the notes after them.", "values": {"magnetic_order": "antiferromagnetic", "kind_of_order_is_decided_in_this_method": true, "net_moment_μB_per_formula_unit": 0.0, "site_moments_μB": {"Sc1": [0.35, -0.35], "Sc2": [0.15, -0.15]}, "list_of_orders": [{"order": "the ground state's order (spins opposed in all of the Sc2–Sc2 pairs at 3.22 Å and none of the Sc1–Sc1 pairs at 3.38 Å)", "energy_meV_per_magnetic_atom": -11.8}, {"order": "parallel spins (0.3 μB on only 1/3 of the Sc)", "energy_meV_per_magnetic_atom": 0}, {"order": "spins opposed in half of the Sc1–Sc1 pairs at 3.38 Å (0.2 μB on only 1/3 of the Sc)", "energy_meV_per_magnetic_atom": 0.8}]}, "structure": {"cell": {"a": 3.376, "c": 11.041}, "sites": [["Sc", "1a", 0, 0, 0], ["Sc", "2g", 0, 0, 0.354], ["Zn", "1d", 0.5, 0.5, 0.5], ["In", "2h", 0.5, 0.5, 0.1791]], "relaxed_in": "r²SCAN", "starting_structure": "a calculated one from the Alexandria database"}, "ground_state": {"method": "r²SCAN", "program": "dft", "energy_above_hull_meV_per_atom": 7}, "notes_on_the_results": {"notes": ["By their coarse meshes of k-points, the list's energies can be several meV off.", "Spins are parallel out to 10.68 Å, and opposed in all of the Sc1–Sc1 pairs at 11.04 Å and in all at 11.55 Å. That leaves out the Sc atoms with smaller moments. The spins form alternating (001) layers, 11.0 Å apart.", "This is the lowest state found from seven collinear starts. The list's distances and energies, per magnetic atom, are from rougher runs with fewer k-points, on the structure relaxed from parallel spins. With the full k-points, and relaxed only where that promised a gain, this state lies 11.9 meV per magnetic atom below parallel spins. Relaxing this order promised next to no gain, so its structure is the one to which the parallel start relaxed. The list leaves out the state without moments, which lies at +21. The atoms that count as magnetic here are 1/3 of the Sc."]}}